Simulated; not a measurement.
{"formula": "Hf3Zr2Ge3", "space_group": "P6_3/mcm", "property": "Bader charges", "method": {"name": "r²SCAN, with Bader's analysis of the density", "program": "our DFT code", "known_error": "In our tests on over 100 crystals, our DFT code's and VASP's mean charges of an element differed by 0.01 e in the median, and by about 0.3 e at most, in perchlorates, where our DFT code's match a calculation with all the electrons."}, "notes": ["A Bader charge is not an oxidation state: in a salt it's usually smaller, and in an alloy it also counts how the atoms share the space.", "Our own script averages the atoms' charges, and gives any maximum of the density on a bond between two like atoms of a non-metal or metalloid to those atoms.", "Electrons between the atoms, as in an electride, count as an atom's unless the density has a maximum there.", "The values leave out spin–orbit coupling."], "values": {"mean_charges_e": {"Hf": 1.17, "Zr": 1.09, "Ge": -1.9}, "mean_basin_volumes_Å3": {"Hf": 17.8, "Zr": 14.8, "Ge": 23.8}}, "structure": {"cell": {"a": 8.009, "c": 5.561}, "sites": [["Hf", "6g", 0.2531, 0, 0.25], ["Zr", "4d", "1/3", "2/3", 0], ["Ge", "6g", 0.6131, 0, 0.25]], "relaxed_in": "r²SCAN", "starting_structure": "a calculated one, made by putting other elements into a structure from the Materials Project or the Crystallography Open Database and relaxing it with the learned potential PET-OMat"}, "ground_state": {"method": "r²SCAN", "program": "our DFT code", "energy_above_hull_meV_per_atom": 27, "magnetic_order": "none"}, "run_times": {"this_property": ["Our DFT code, r²SCAN single point with Bader charges (16 atoms, 324 k-points): 78 s on 4 vCPUs (Intel Xeon)."]}}